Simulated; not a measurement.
{"formula": "Cs2Ba3Cu2Sb2S10", "space_group": "C2/m", "property": "electronic permittivity and Born charges", "method": {"name": "HSE06 perturbation theory, with the ions held, on the structure from r²SCAN+rVV10", "program": "dft", "known_error": "In our tests of HSE06 on 19 crystals without moments, the electronic permittivity was typically 2% from the measured one, and at worst 35% too low."}, "notes": ["The indices and the reflectance, at normal incidence, hold well below the gap and above the vibrations, and the polarisability is by Clausius and Mossotti's relation. A single permittivity is a mean over directions, and the single index and the reflectance follow from the mean electronic permittivity. The principal indices are listed lowest first, and the birefringence is their spread.", "Tensors have x along a and y in the plane of a and b, and a Born tensor is that of the atom at its site's listed position, with a row for each direction of the field. An element's sites are numbered in the structure's order.", "The structure's stability wasn't tested in HSE06.", "The values leave out spin–orbit coupling.", "The remaining notes are on the crystal's structure and ground state.", "r²SCAN+rVV10 puts Cu's and Ag's filled d levels too high, so such a compound's gap is typically 0.6 to 1.1 eV too narrow, and can close."], "caution": "Some of these results are doubtful; see the notes after them.", "values": {"electronic_permittivity": 5.27, "refractive_index": 2.3, "principal_refractive_indices": [2.156, 2.295, 2.429], "birefringence": 0.274, "reflectance_below_the_gap": 0.155, "electronic_polarisability_Å3_per_formula_unit": 70.0, "electronic_permittivity_tensor": [[4.9, 0, -0.31], [0, 5.9, 0], [-0.31, 0, 5.01]], "born_charges_e": [{"site": "Cs", "mean": 1.54, "tensor": [[1.54, 0, -0.16], [0, 1.34, 0], [0.02, 0, 1.74]]}, {"site": "Ba1", "mean": 2.92, "tensor": [[2.13, 0, -0.4], [0, 2.94, 0], [-0.35, 0, 3.69]]}, {"site": "Ba2", "mean": 2.68, "tensor": [[3.09, 0, 0.44], [0, 2.68, 0], [0.23, 0, 2.27]]}, {"site": "Cu", "mean": 0.55, "tensor": [[0.74, 0, 0.02], [0, 0.77, 0], [-0.28, 0, 0.14]]}, {"site": "Sb", "mean": 2.11, "tensor": [[1.71, 0, -0.86], [0, 2.78, 0], [-0.56, 0, 1.83]]}, {"site": "S1", "mean": -1.97, "tensor": [[-1.81, 0, 0.64], [0, -1.73, 0], [0.27, 0, -2.36]]}, {"site": "S2", "mean": -1.15, "tensor": [[-1.24, 0.01, 0.16], [-0.09, -1.1, -0.25], [0.19, -0.35, -1.13]]}, {"site": "S3", "mean": -2.03, "tensor": [[-1.93, 0.35, -0.09], [0.53, -2.56, -0.09], [0.06, -0.31, -1.6]]}]}, "structure": {"cell": {"a": 16.109, "b": 7.41, "c": 9.362, "beta": 116.67}, "sites": [["Cs", "4i", 0.2888, 0, 0.0665], ["Ba", "2a", 0, 0, 0], ["Ba", "4i", 0.1655, 0, 0.5117], ["Cu", "4h", 0, 0.2923, 0.5], ["Sb", "4i", 0.4336, 0, 0.7772], ["S", "4i", 0.3844, 0, 0.4906], ["S", "8j", 0.063, 0.1448, 0.7359], ["S", "8j", 0.1677, 0.2554, 0.2267]], "relaxed_in": "r²SCAN+rVV10", "starting_structure": "a calculated one from the Open Quantum Materials Database"}, "ground_state": {"method": "r²SCAN+rVV10", "program": "dft", "energy_above_hull_meV_per_atom": 0, "magnetic_order": "none"}, "notes_on_the_results": {"notes": ["Those differ slightly, which adds to the error of any difference between the runs, and can by itself fail a check.", "The field's k-mesh was a little too coarse. So HSE06's response is corrected by two thirds of the change that r²SCAN shows from that mesh to a converged one, since HSE06's electronic permittivity changed by about that share in our tests. Uncorrected, the mean electronic permittivity is 5.14."]}, "run_times": {"this_property": ["HSE06 single point (19 atoms, 12 k-points): 23 s on 16 vCPUs (AMD EPYC).", "HSE06 DFPT permittivity and Born charges with their ground state (19 atoms, 12 k-points): 20 min on 32 vCPUs (AMD EPYC).", "r²SCAN DFPT permittivity and Born charges with their ground state (19 atoms, 12 k-points): 1.9 min on 16 vCPUs (AMD EPYC).", "r²SCAN DFPT permittivity and Born charges with their ground state (19 atoms, 36 k-points, further k-points of its own for the field's response): 53 s on 16 vCPUs (AMD EPYC).", "Together these used 11 vCPU-hours."]}}